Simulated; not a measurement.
{"material": "amorphous Ge₁₆Sb₁₀As₆S₆₈", "family": "infrared chalcogenide glasses", "design": {"base": "S", "second": "Sb", "second_percent": 10, "third": "As", "third_percent": 6, "fourth": "Ge", "fourth_percent": 16}, "nominal_atomic_percent": {"As": 6.0, "Ge": 16.0, "S": 68.0, "Sb": 10.0}, "method": "One cell of this glass, which learned potentials quenched from the melt and DFT then relaxed. One cell's values scatter about the glass's. The melts were cooled under a load, which was chosen to bring six trial glasses near their measured densities. So fast a quench leaves more disorder than a real glass has, and the composition may really crystallise or unmix. VASP then calculated the cells in r²SCAN+rVV10 at one k-point, without spin. A learned potential proposes how the ions follow a strain or a field, and directions in which it slides are pinned. That can leave one cell's modulus a fifth too high. The moduli are Voigt's averages, an upper bound. Neighbours are counted within 0.4 Å of the sum of their covalent radii but not across four-membered rings, and their means are over the atoms. The mean bond length averages each kind of bond's median. The formation energy is from the elements' crystals and molecules, with no correction. The electrons' responses are plain r²SCAN's. The spectrum is of independent electrons on a finer mesh, with the empty bands raised by HSE06's shift. Tauc's line is fitted where α is 100,000 to 400,000 per cm. The index is at 1550 nm, from that spectrum alone. The index leaves out the defects' absorption, below the Tauc gap or under 0.25 eV in r²SCAN. A nearly gapless cell's index can be a fifth from the others'.", "check_against_measurements": {"summary": "Against measurements on chalcogenide films and glasses, this method's mean error, and its root-mean-square error in a change, were: density 3% low and 4% (32 cases, and 1 with no value); Young's modulus 14% low and 20% (32 cases); index 7% high and 11% (18 cases); dielectric constant κ 4% high and 24% (8 cases, and 2 with no value); Tauc gap 22% low and 29% (27 cases). Over amorphous materials of all sorts, they were 1% high and 2% for 50 bond lengths, and 1% high and 13% for 53 coordination numbers. Between like materials the Tauc gap did no better than predicting no change. There were too few cases to judge dielectric constant κ. No formation energy or thermal conductivity was compared.", "properties": {"density": {"bar": "met", "least_change_taken_as_resolved": "10%"}, "Young's modulus": {"bar": "missed, with an error in a change of 20%, against a bar of 13% and 44% for predicting no change", "least_change_taken_as_resolved": "22%"}, "refractive index": {"bar": "missed, with an error in a change of 11%, against a bar of 3.5% and 22% for predicting no change", "least_change_taken_as_resolved": "13%"}, "mean bond length": {"bar": "missed, with an error in a change of 2.7% among films, against a bar of 2% and 22% for predicting no change", "least_change_taken_as_resolved": "4%"}, "mean coordination number": {"bar": "missed, with an error in a change of 13% (15% among films), against a bar of 10% and 69% for predicting no change", "least_change_taken_as_resolved": "17%"}}, "failed": {"Tauc gap, between like materials": "an error in a change of 29%, against a bar of 9% and 24% for predicting no change"}}, "atoms_in_the_cell": {"As": 6, "Ge": 16, "S": 68, "Sb": 10}, "density_g_per_cm3": 2.992, "youngs_modulus_gpa": 14.282, "mean_coordination": 2.48, "mean_bond_length_angstrom": 2.287, "formation_energy_ev_per_atom": -0.189, "static_dielectric_constant": 7.911, "refractive_index": 2.221, "tauc_gap_ev": 2.478, "bulk_modulus_gpa": 9.998, "shear_modulus_gpa": 5.659, "electronic_dielectric_constant": 5.308, "hse06_gap_between_levels_at_gamma_ev": 0.884, "failures": [], "structure_from_the_learned_potential": {"cubic_cell_side_angstrom": 13.991, "positions_angstrom": {"As": [[1.069, 7.319, 3.961], [0.319, 8.379, 0.632], [8.273, 4.176, 13.467], [3.963, 2.869, 5.299], [13.236, 4.417, 7.543], [4.816, 7.056, 9.442]], "Ge": [[6.204, 11.084, 12.476], [0.129, 9.234, 11.641], [7.04, 11.218, 4.541], [13.87, 2.074, 11.372], [6.691, 6.083, 1.878], [2.377, 5.851, 8.198], [9.23, 7.683, 7.859], [5.217, 9.292, 2.436], [3.635, 2.344, 1.976], [7.556, 1.331, 8.768], [9.315, 1.433, 0.358], [3.731, 11.301, 4.873], [4.937, 3.597, 8.486], [1.9, 4.315, 3.068], [9.15, 10.653, 6.481], [9.058, 2.172, 6.373]], "S": [[5.211, 9.11, 12.035], [2.884, 3.355, 11.807], [10.908, 6.811, 9.014], [13.149, 0.064, 2.404], [7.327, 9.708, 2.914], [2.738, 6.637, 10.25], [9.097, 12.053, 4.713], [2.706, 3.625, 8.252], [0.104, 1.457, 9.23], [3.175, 13.408, 7.181], [12.205, 12.626, 10.46], [13.34, 11.041, 12.849], [0.359, 9.779, 9.526], [8.831, 3.131, 8.391], [4.276, 10.932, 1.169], [8.781, 3.404, 4.529], [4.804, 12.037, 10.959], [10.2, 8.764, 6.11], [0.075, 5.555, 2.901], [6.934, 10.252, 6.545], [8.514, 0.037, 10.259], [10.032, 11.673, 8.219], [11.682, 2.237, 11.5], [5.457, 1.668, 9.499], [12.746, 7.514, 11.776], [8.32, 11.177, 11.892], [5.187, 7.541, 1.058], [5.767, 3.674, 6.426], [4.149, 9.147, 4.412], [10.747, 13.86, 13.676], [11.839, 12.68, 3.109], [7.577, 0.523, 6.683], [0.719, 0.561, 12.792], [8.829, 6.585, 1.48], [0.149, 10.672, 0.706], [8.463, 0.451, 2.164], [5.394, 12.64, 4.163], [10.905, 9.311, 0.544], [11.08, 1.334, 6.003], [11.446, 5.145, 6.411], [1.922, 8.446, 2.184], [4.092, 0.727, 0.586], [8.049, 8.849, 9.28], [1.822, 12.063, 4.079], [4.125, 6.906, 7.292], [0.448, 6.391, 7.307], [6.337, 6.064, 4.046], [7.835, 2.041, 12.793], [5.27, 2.355, 3.496], [0.076, 3.143, 5.862], [5.874, 5.085, 9.84], [10.737, 9.317, 2.577], [1.803, 8.467, 12.907], [3.567, 11.399, 7.116], [12.305, 1.866, 2.314], [3.122, 4.374, 1.197], [9.345, 7.055, 12.092], [13.669, 12.079, 7.154], [0.922, 3.957, 11.966], [5.988, 11.876, 0.551], [11.664, 7.634, 3.278], [13.143, 8.399, 4.504], [1.718, 2.089, 3.131], [3.16, 4.963, 4.768], [4.827, 10.064, 10.206], [10.001, 3.489, 0.796], [6.4, 4.178, 0.794], [7.792, 6.189, 7.059]], "Sb": [[9.855, 12.509, 1.521], [0.453, 12.287, 9.497], [3.074, 0.944, 12.335], [10.722, 8.563, 10.719], [11.858, 3.278, 4.699], [1.056, 13.625, 5.857], [7.854, 11.669, 9.398], [11.632, 0.807, 9.445], [8.613, 8.476, 13.891], [8.671, 5.936, 4.822]]}}, "structure_relaxed_by_dft": {"cubic_cell_side_angstrom": 14.062, "positions_angstrom": {"As": [[1.106, 7.511, 3.71], [0.312, 8.724, 0.46], [8.452, 4.1, 13.638], [3.867, 2.964, 5.251], [13.339, 4.547, 7.516], [4.754, 7.191, 9.37]], "Ge": [[6.391, 11.077, 12.477], [0.146, 9.375, 11.492], [7.103, 11.043, 4.59], [13.939, 2.204, 11.662], [6.665, 6.079, 1.779], [2.334, 5.981, 8.112], [9.245, 7.564, 7.916], [5.241, 9.299, 2.354], [3.636, 2.288, 1.944], [7.38, 1.318, 8.767], [9.432, 1.387, 0.661], [3.814, 11.249, 4.94], [4.854, 3.689, 8.443], [1.983, 4.454, 2.874], [9.193, 10.529, 6.595], [8.956, 2.125, 6.43]], "S": [[5.351, 9.117, 12.052], [2.897, 3.224, 11.739], [10.884, 6.523, 9.014], [13.207, 0.247, 3.111], [7.371, 9.615, 2.876], [2.648, 6.805, 10.156], [9.136, 11.927, 4.809], [2.62, 3.748, 8.191], [0.083, 1.728, 9.471], [3.541, 13.009, 7.604], [12.094, 12.974, 10.399], [13.003, 10.982, 12.621], [0.286, 10.117, 9.423], [8.645, 3.143, 8.398], [4.424, 11.009, 1.104], [8.94, 3.383, 4.558], [4.907, 12.051, 11.057], [10.337, 8.672, 6.245], [0.241, 5.786, 2.511], [6.992, 10.037, 6.58], [8.372, 0.054, 10.266], [10.063, 11.671, 8.278], [11.748, 2.407, 11.838], [5.291, 1.742, 9.481], [13.138, 7.441, 11.455], [8.529, 11.227, 11.853], [5.123, 7.52, 1.006], [5.694, 3.718, 6.378], [4.126, 9.111, 4.305], [11.056, 14.011, 0.083], [11.972, 12.796, 3.589], [7.449, 0.498, 6.671], [0.701, 0.566, 12.968], [8.806, 6.615, 1.401], [13.799, 10.936, 0.459], [8.552, 0.274, 2.391], [5.509, 12.547, 4.272], [10.838, 9.382, 0.535], [10.986, 1.207, 6.173], [11.428, 5.085, 6.397], [1.794, 8.985, 2.111], [4.133, 0.64, 0.606], [8.159, 8.749, 9.363], [1.999, 12.363, 4.284], [4.086, 7.023, 7.203], [0.435, 6.477, 7.096], [6.328, 5.949, 3.962], [8.065, 1.908, 13.054], [5.21, 2.286, 3.537], [0.002, 3.121, 5.883], [5.786, 5.187, 9.785], [10.672, 9.243, 2.563], [1.864, 8.974, 12.851], [3.595, 11.01, 7.166], [12.221, 1.895, 2.632], [3.332, 4.343, 1.097], [9.73, 6.922, 12.175], [13.853, 12.643, 7.223], [1.077, 3.99, 12.267], [6.186, 11.855, 0.495], [11.663, 7.558, 3.208], [13.137, 8.279, 4.413], [1.65, 2.237, 3.026], [3.124, 5.086, 4.662], [4.84, 10.096, 10.26], [9.996, 3.484, 1.158], [6.46, 4.154, 0.683], [7.754, 6.185, 6.988]], "Sb": [[10.137, 12.539, 1.814], [0.364, 12.617, 9.638], [3.059, 0.842, 12.428], [10.965, 8.395, 10.645], [11.781, 3.136, 4.914], [1.641, 13.881, 6.215], [7.894, 11.741, 9.441], [11.676, 1.192, 9.637], [8.667, 8.398, 13.757], [8.633, 5.983, 4.758]]}}, "run_times": ["melt and quench on a learned NEP in LAMMPS, and an anneal on PET-MAD-S 1.6, 6 runs (100 atoms): 687 to 743 s each on 4 vCPUs (Intel Xeon).", "r²SCAN+rVV10 relaxation in VASP, 6 runs (100 atoms): 503 to 1,958 s each on 16 vCPUs (Intel Xeon).", "r²SCAN response to a field in VASP, 4 runs (100 atoms): 974 to 2,862 s each on 16 vCPUs (AMD EPYC, Intel Xeon).", "r²SCAN+rVV10 force constants in VASP, 3 runs (100 atoms): 536 to 934 s each on 16 vCPUs (AMD EPYC, Intel Xeon).", "r²SCAN+rVV10 elastic constants in VASP, 6 runs (100 atoms): 620 to 1,100 s each on 16 vCPUs (AMD EPYC, Intel Xeon).", "HSE06 levels in VASP, 4 runs (100 atoms): 134 to 323 s each on 16 vCPUs (AMD EPYC, Intel Xeon).", "r²SCAN optical spectrum in VASP, 4 runs (100 atoms): 439 to 765 s each on 16 vCPUs (AMD EPYC, Intel Xeon)."]}